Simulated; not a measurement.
{"title": "A matched pair for the selective deposition of Mo: MoCl₅, with pyridine as the inhibitor, on Mo(110) and on ZrO₂", "precursor": "MoCl₅ [molybdenum pentachloride]", "inhibitor": "pyridine", "co-reactant": "H₂ [hydrogen]", "series": ["Selective deposition: MoCl₅ [molybdenum pentachloride], after each inhibitor, on two surfaces. The first is bare Mo(110), and the second is hydroxylated monoclinic ZrO₂(-111), with 4.5 bridging OH per nm²", "Selective deposition: MoCl₅ [molybdenum pentachloride], after pyridine, on two surfaces. The first is bare Mo(110), and the second is each member in turn"], "method": "Plane-wave PAW DFT, on periodic slabs. Learned potentials quenched any glass and proposed the poses and paths, and r²SCAN+rVV10 refined the lowest, so it gives the structures, bond lengths and charges. The other functionals' energies are single points on those structures, with hybrids only where the slab has a gap. A lower pose or path may exist, and only a few sorts of first reaction were searched. On a layer those were up to three sorts at what is left of the surface, and one attack on the inhibitor.", "known_errors": "Such calculations failed our test of whether they predict a measured selectivity. A kinetic rule, which we fixed beforehand, turned their energies into a call of growth on one surface, on the other, or with no selectivity. It was right for 22 of 50 published cases (44%), where always saying “no selectivity” is right for 25. Of the 25 selective cases it got 6 and had 3 backwards, and it called 9 of the other 25 selective. Where all the functionals agreed it was right for 19 of 38. On 24 further cases it got 11, as does that same guess. This tests the slabs, the energies and that rule together, and says nothing of any one energy's accuracy. The simpler comparisons of rates that are given here weren't tested themselves, and neither they nor the methods' agreement should be read as a forecast of whether or where a film grows. Each surface is one small, ideal patch, which is taken to stay as it is. A rate is that of the most reactive site that was found, however scarce, so a face with few such sites can seem as reactive as one with many. Steps, grain boundaries, dirt, later reactions, the precursor's decomposition in the gas and the growth of nuclei are left out, so a ratio of first steps' rates isn't a film's selectivity. This method's transition states missed our check against measurements: r²SCAN+rVV10 put 18 of 19, mostly of small molecules on silicon and metals, lower against the gas than experiments do, and was off by 0.38 eV on average (76% of their mean size, or 3.7 decades in a rate at 250 °C), and rev-vdW-DF2 by 0.30 eV (59%). A second check judged r²SCAN+rVV10's mean errors by pass marks that we fixed beforehand. Its measurements are mostly of small molecules, and its desorptions mostly of weakly bound ones, near 200 K. The 55 free-energy barriers to desorption from metals were 22% off, mostly too high, which passes, but is no better than guessing one value for all (rev-vdW-DF2 was 30% off, mostly too low, and misses). Without Au and Ag r²SCAN+rVV10's error is 32%, which would miss. The 31 on bare oxides and graphite were 18% off, which passes (rev-vdW-DF2 was 29% off, and misses). The 20 prefactors of desorption were 1.5 decades off, mostly too high, which only just passes, but is no better than guessing one value for all. The 16 free-energy barriers to a first reaction on metals were 26% off, mostly too low, which misses (rev-vdW-DF2 was 26% off, mostly too low, and misses). The 14 free-energy barriers to a layer's decomposition on metals were 51% off, mostly too high, which misses, and is no better than guessing one value for all (rev-vdW-DF2 was 50% off, and misses). The worst was four times too high, in a perfect layer that left its fragments no free site, and 3 more layers gave no value. The 10 chances that a precursor reacts at a collision were 4.2 decades off, too high in 8, which misses, and is no better than guessing one value for all (rev-vdW-DF2 was 4.0 decades off, too high in 8, and misses). About half of those references are our estimates from the dose that saturates a face, whereas the calculation is for its best site. The 12 chances that H₂ or CH₄ reacts at a collision with a metal were 1.6 decades off, too high in 12, which passes (rev-vdW-DF2 was 1.0 decades off, too high in 10, and passes). The 43 full layers' densities were 27% off, which misses. On metals the outcome was right for 42 of 43 molecules that react on heating, and 18 of 27 that leave whole, which misses. Another 5 of its slowest cases hadn't ended. No rate was checked for a precursor of Mo, Ru or Hf, on a native oxide, or for any precursor on a layer.", "definitions": "Energies are electronic ones, in eV, with no zero-point term. A binding energy, a top and a reaction energy count from the surface and the molecule apart, and are negative where they lie lower. A reaction's top is its highest saddle, or what stands in for one, and its products may lie higher still. Its barrier is that top above the whole molecule's bound state, as it's given. No barrier was searched between that state and the gas or a path's start, so the desorption barrier is taken as the binding's size. A reaction's values are those of the site where its path was followed, and its product may lie lower at another. A table of the fastest reaction's rates takes each method's own fastest at each temperature. But on a layer each reaction's way in from the gas was followed too, and gives the top where it's the harder step. A layer's loss counts from the intact layer, with any co-reactant apart. It's that of one of the better-held molecules, so a weaker one may go sooner, and the last ones later. A method that has no value for it is given r²SCAN+rVV10's in the fates. Those and the uptakes are a freshly dosed layer's, before any co-reactant. A star marks what is bound to the surface, and ·H a molecule or ligand that has taken up a hydrogen.", "rates": {"about": "Rates are by transition-state theory, from each named method's energies on r²SCAN+rVV10's structures, with a value for each temperature. The spread is the range of the methods' logarithms. rev-vdW-DF2 and optB88-vdW are close kin, so their agreement shows little. Gases are ideal, with their translation, rigid rotation, symmetry number and spin. Calculated vibrations are r²SCAN+rVV10's harmonic ones, of the whole molecule and of the surface's light atoms that it engages. A small imaginary one counts as real, and any under 50 cm⁻¹ is raised to that. Vibrations from the clean face are r²SCAN+rVV10's harmonic ones for the same sort of state without the inhibitor, so they leave out any entropy that crowding takes. Estimated vibrations come from a rule of ours, which turns a gas's rigid motions into soft vibrations and is fitted to calculated ones, so their prefactors are only typical ones. On 919 calculated states, most of them outside that fit, it misses the free energy's thermal part by 12% on average (about 13-fold in a rate at 280 °C), and by far more with bulky ligands, so it's shifted to match a like calculated state where there is one. Every site is taken to cover 0.2 nm², to match the calculated one, to ignore its neighbours and to trap each molecule that strikes it while it's empty. Desorption follows from that by detailed balance. “At once” marks a constant over kT/h, about 10¹³ s⁻¹, where this theory fails and no spread is given. A reaction's rate is how fast an unreacted site is converted for good, if that were its only reaction. A product can fall back until its by-product leaves, or until a further step uses it up, which is assumed to take a second. Only the time that a site spends unreacted is counted, so a rate can exceed that step's. A reaction with no barrier, whose product lies below the bound molecule, is taken straight from the gas, with no wait as that molecule, so its rate is an upper limit. A layer's group that leaves as a molecule counts as lost only once it's in the gas. An H atom that splits off an arriving molecule on a metal is assumed not to return. The rate includes the wait for a molecule, so it can't exceed the collisions, and methods that all reach that limit may still differ on the barrier. Tunnelling, other conformers and a weakly bound molecule's free gliding are left out, so the spread isn't the whole error. These are single steps on an ideal face, and not rates of growth.", "celsius": [250, 400, 550], "pressures_Pa": {"precursor": 10, "inhibitor": 100, "co-reactant": 100}}, "surfaces": {"Mo(110)": {"is": "bare Mo(110)", "work_function_eV": {"r²SCAN+rVV10": 4.74}}, "ZrO₂": {"is": "hydroxylated monoclinic ZrO₂(-111), with 4.5 bridging OH per nm²", "note": "Every OH bridges two Zr, whereas half of those on the like face of HfO₂ are terminal, so the two differ in their sites as well as their cation.", "slab's_band_edges_from_the_vacuum_eV": {"r²SCAN+rVV10": {"highest_filled": -6.52, "lowest_empty": -2.09}, "HSE06-D3(BJ)": {"highest_filled": -7.22, "lowest_empty": -1.67}}}}, "precursor_on_the_clean_surfaces": {"Mo(110)": {"cell": "1.12 nm², 64 atoms before the gas, 3×3 k-points and 510 eV", "doubts": ["Some of these results are doubtful; see the notes after them."], "whole_molecule": {"held_by": "4 bonds between its Mo and the face's Mo and 8 bonds between its Cl and the face's Mo", "shortest_distances_Å": {"its Mo to the face's Mo": 2.58, "its Cl to the face's Mo": 2.41}, "its_most_stretched_bond": "Mo–Cl, by 16%", "bader_charge_of_the_bound_molecule_e": -1.8, "binding_energy_eV": {"r²SCAN+rVV10": -6.78, "rev-vdW-DF2": -6.31, "optB88-vdW": -6.23, "spread": "0.55 eV (8%)"}, "vibrations": "calculated", "desorption": {"log10_prefactor_per_second_at_400_C": 17.4, "log10_rate_constant_per_second": {"r²SCAN+rVV10": [-46.6, -32.3, -23.3], "rev-vdW-DF2": [-42.0, -28.8, -20.4], "optB88-vdW": [-41.3, -28.2, -19.9], "spread": [5.3, 4.1, 3.4]}}}, "fastest_reaction_by_r²SCAN+rVV10_at_400_C": {"equation": "MoCl₅ → MoCl₄* + Cl*", "doubts": ["Some of these results are doubtful; see the notes after them."], "sort": "scission of its Mo–Cl bond", "bader_charge_of_the_gas's_atoms_at_its_end_e": -2.19, "reaction_energy_eV": {"r²SCAN+rVV10": -7.56, "rev-vdW-DF2": -6.98, "optB88-vdW": -6.85, "spread": "0.71 eV (9%)"}, "vibrations": "calculated", "notes_on_the_results": {"doubts": ["No barrier was found on the path to its product, so its rate is an upper limit."]}}, "notes_on_the_results": {"doubts": ["The search for poses also met a reacted state (MoCl₅ → MoCl₃* + Cl* + Cl*) at about -7.7 eV in r²SCAN+rVV10, below the bound molecule and every product on the surface that is given. No path to it is given, so the molecule may be held more firmly than these values and rates suggest."]}}, "ZrO₂": {"cell": "1.33 nm², 126 atoms before the gas, 1×1 k-points and 540 eV", "doubts": ["Some of these results are doubtful; see the notes after them."], "whole_molecule": {"held_by": "1 bond between its Mo and the face's O, 3 bonds between its Cl and the face's Zr and 3 hydrogen bonds between its Cl and the face's H", "shortest_distances_Å": {"its Mo to the face's O": 1.73, "its Cl to the face's Zr": 2.79, "its Cl to the face's H": 2.28}, "its_most_stretched_bond": "Mo–Cl, by 15%", "bader_charge_of_the_bound_molecule_e": -0.65, "binding_energy_eV": {"r²SCAN+rVV10": -3.32, "rev-vdW-DF2": -2.8, "optB88-vdW": -3.0, "HSE06-D3(BJ)": -3.8, "ωB97M-V": -3.63, "spread": "1.00 eV (30%)"}, "vibrations": "calculated", "desorption": {"log10_prefactor_per_second_at_400_C": 17.6, "log10_rate_constant_per_second": {"r²SCAN+rVV10": [-13.1, -6.2, -1.9], "rev-vdW-DF2": [-8.0, -2.3, 1.3], "optB88-vdW": [-10.0, -3.8, 0.1], "HSE06-D3(BJ)": [-17.7, -9.8, -4.8], "ωB97M-V": [-16.1, -8.5, -3.8], "spread": [9.7, 7.5, 6.1]}}}, "fastest_reaction_by_r²SCAN+rVV10_at_400_C": {"equation": "MoCl₅ → MoCl₄* + Cl*, with one of the face's O pulled off it and onto the Mo in the product's settled form", "doubts": ["Some of these results are doubtful; see the notes after them."], "sort": "scission of its Mo–Cl bond", "lengths_at_its_top_Å": {"Mo–Cl, parting": 3.56, "Mo–O, forming": 1.71, "Cl–Zr, forming": 2.54}, "bader_charge_of_the_gas's_atoms_at_its_end_e": -0.82, "barrier_eV": {"r²SCAN+rVV10": 0.39, "rev-vdW-DF2": 0.32, "optB88-vdW": 0.28, "HSE06-D3(BJ)": 0.38, "ωB97M-V": 0.32, "spread": "0.11 eV (28%)"}, "reaction_energy_eV": {"r²SCAN+rVV10": -3.86, "rev-vdW-DF2": -3.26, "optB88-vdW": -3.47, "HSE06-D3(BJ)": -4.39, "ωB97M-V": -4.4, "spread": "1.14 eV (30%)"}, "vibrations": "calculated and estimated", "log10_prefactor_per_second_at_400_C": 13.2, "notes_on_the_results": {"doubts": ["Its top has no imaginary vibration among the atoms that were moved, so it's very flat, or needs more of the face to move.", "Its saddle is very loose, or another motion's.", "Its reaction energy is that of a lower form of the product, to which no way was calculated."]}}, "other_reactions": [{"equation": "O–H* + MoCl₅ → O–MoCl₄* + HCl", "r²SCAN+rVV10": {"reaction_energy_with_the_by_product_in_the_gas_eV": -2.68}, "notes_on_the_results": {"doubts": ["A path with a saddle 1.12 eV lower was passed over, for its poorer product or its other stages."]}}], "notes_on_the_results": {"doubts": ["The face has rearranged under the bound molecule, in that 1 of its Zr–O and 1 of its O–H bonds parted. The binding includes that, and no barrier to it was searched for.", "D3's coefficients for Mo switch near these structures, by a step of about 0.11 eV for each such atom, so HSE06-D3(BJ)'s values are less sure."]}}}, "inhibitor_on_the_clean_surfaces": {"Mo(110)": {"cell": "1.12 nm², 64 atoms before the gas, 3×3 k-points and 510 eV", "whole_molecule": {"held_by": "1 bond between its N and the face's Mo and 9 bonds between its C and the face's Mo", "shortest_distances_Å": {"its N to the face's Mo": 2.08, "its C to the face's Mo": 2.2}, "its_most_stretched_bond": "C–N, by 6%", "bader_charge_of_the_bound_molecule_e": -1.15, "binding_energy_eV": {"r²SCAN+rVV10": -3.17, "rev-vdW-DF2": -2.86, "optB88-vdW": -2.65, "spread": "0.52 eV (16%)"}, "vibrations": "calculated", "desorption": {"log10_prefactor_per_second_at_400_C": 17.9, "log10_rate_constant_per_second": {"r²SCAN+rVV10": [-12.4, -5.6, -1.4], "rev-vdW-DF2": [-9.4, -3.3, 0.6], "optB88-vdW": [-7.4, -1.7, 1.8], "spread": [5.0, 3.9, 3.2]}}}, "fastest_reaction_by_r²SCAN+rVV10_at_400_C": {"equation": "pyridine → C₅H₄N* + H*, by C–H scission", "doubts": ["Some of these results are doubtful; see the notes after them."], "sort": "scission of one of its C–H bonds", "lengths_at_its_top_Å": {"C–H, parting": 1.66}, "bader_charge_of_the_gas's_atoms_at_its_end_e": -1.78, "barrier_eV": {"r²SCAN+rVV10": 0.82, "rev-vdW-DF2": 0.76, "optB88-vdW": 0.78, "spread": "0.06 eV (7%)"}, "top_eV": {"r²SCAN+rVV10": -2.35, "rev-vdW-DF2": -2.1, "optB88-vdW": -1.87, "spread": "0.48 eV (20%)"}, "reaction_energy_eV": {"r²SCAN+rVV10": -3.29, "rev-vdW-DF2": -2.95, "optB88-vdW": -2.74, "spread": "0.55 eV (17%)"}, "vibrations": "calculated", "log10_prefactor_per_second_at_400_C": 13.5, "notes_on_the_results": {"doubts": ["By r²SCAN+rVV10 at 400 °C its H could return within a second, so its rate holds only if that H is carried off."]}}, "log10_rate_of_the_fastest_reaction_per_site_per_second": {"r²SCAN+rVV10": [5.4, 5.4, 5.3], "rev-vdW-DF2": [5.4, 5.4, 5.3], "optB88-vdW": [5.4, 5.4, 5.3], "spread": [0.0, 0.0, 0.0]}}, "ZrO₂": {"cell": "1.33 nm², 126 atoms before the gas, 1×1 k-points and 540 eV", "doubts": ["Some of these results are doubtful; see the notes after them."], "whole_molecule": {"held_by": "1 bond between its N and the face's Zr", "shortest_distances_Å": {"its N to the face's Zr": 2.48}, "bader_charge_of_the_bound_molecule_e": 0.06, "binding_energy_eV": {"r²SCAN+rVV10": -1.25, "rev-vdW-DF2": -1.13, "optB88-vdW": -1.25, "HSE06-D3(BJ)": -1.36, "ωB97M-V": -1.25, "spread": "0.23 eV (18%)"}, "vibrations": "calculated", "desorption": {"log10_prefactor_per_second_at_400_C": 16.7, "log10_rate_constant_per_second": {"r²SCAN+rVV10": [6.2, 8.6, 10.0], "rev-vdW-DF2": [7.4, 9.5, 10.8], "optB88-vdW": [6.2, 8.5, 10.0], "HSE06-D3(BJ)": [5.1, 7.7, 9.3], "ωB97M-V": [6.2, 8.5, 10.0], "spread": [2.3, 1.8, 1.5]}}}, "reactions": "None was found, of the sorts that are searched.", "notes_on_the_results": {"doubts": ["The face has rearranged under the bound molecule, in that 1 of its Zr–O bonds parted. The binding includes that, and no barrier to it was searched for."]}}}, "inhibitor_layers": {"Mo(110)": {"form": "a layer of C₅H₄N from pyridine, held by N–Mo and C–Mo bonds (pyridine → C₅H₄N* + ½ H₂)", "molecules_in_the_cell": 7, "molecules_per_nm2": 4.6, "height_Å": 5.1, "bonds_to_the_face": {"C–Mo": {"for_each_molecule": 2.7, "mean_Å": 2.32}, "N–Mo": {"for_each_molecule": 2.3, "mean_Å": 2.28}}, "share_of_the_face_hidden_from_above": 0.93, "widest_opening_from_above_Å": 1.1, "widest_opening_with_one_missing_Å": 1.5, "energy_of_adding_the_first_eV": {"r²SCAN+rVV10": -2.46, "rev-vdW-DF2": -2.28, "optB88-vdW": -2.1, "spread": "0.36 eV (15%)"}, "loss_by_H₂": {"equation": "C₅H₄N* + H₂ → pyridine + H*", "doubts": ["Some of these results are doubtful; see the notes after them."], "top_eV": {"rev-vdW-DF2": 0.14, "optB88-vdW": 0.24}, "reaction_energy_with_the_by_product_in_the_gas_eV": {"r²SCAN+rVV10": 0.96, "rev-vdW-DF2": 0.82, "optB88-vdW": 0.85, "spread": "0.14 eV (15%)"}, "vibrations": "calculated", "log10_rate_per_molecule_per_second": {"r²SCAN+rVV10": [-5.9, -0.7, 1.7], "rev-vdW-DF2": [-2.7], "optB88-vdW": [-2.4, 1.1, 1.9]}, "notes_on_the_results": {"doubts": ["Its path passes through a minimum at -1.45 eV in r²SCAN+rVV10, and its rate includes the wait there, with another state's vibrations standing in for that minimum's.", "Its saddle is DFT's version of a proposed path's top, and wasn't joined to the reactants and the product, so a higher one may lie on the way.", "The saddle relaxes back to a split H₂, whose energy is known only in r²SCAN+rVV10. The other methods' rates shift that by their median difference in 35 like losses on this face.", "The layer is crowded, in that its weakest molecule gains 1.4 eV less than a lone one in r²SCAN+rVV10. Any one molecule's loss can relieve that, so a fast loss may only thin the layer."]}}}, "ZrO₂": {"form": "a layer of whole pyridine molecules (pyridine → pyridine*)", "molecules_in_the_cell": 5, "molecules_per_nm2": 3.8, "height_Å": 4.9, "bonds_to_the_face": {"N–Zr": {"for_each_molecule": 1.0, "mean_Å": 2.5}}, "share_of_the_face_hidden_from_above": 0.78, "widest_opening_from_above_Å": 2.4, "widest_opening_with_one_missing_Å": 3.4, "face's_protons_left_in_the_cell": {"O–H": 6}, "energy_of_adding_the_first_eV": {"r²SCAN+rVV10": -1.19, "rev-vdW-DF2": -1.05, "optB88-vdW": -1.19, "HSE06-D3(BJ)": -1.26, "ωB97M-V": -1.26, "spread": "0.21 eV (18%)"}, "notes_on_the_results": {"doubts": ["By r²SCAN+rVV10 this form wouldn't be taken up in 100 s at 100 Pa and then stay for a second, between 100 and 300 °C, so the layer may not form."]}}}, "precursor_on_a_full_layer": {"Mo(110)": {"cell": "1.54 nm², with 158 atoms in the slab and its layer, 2×2 k-points and a cutoff of 510 eV", "doubts": ["Some of these results are doubtful; see the notes after them."], "not_searched": ["No further reaction was searched, since in the learned potential the precursor reacts freely with the face itself."], "whole_molecule": {"held_by": "the charge that it has traded with the surface, with no bond or hydrogen bond, going by distances", "shortest_distances_Å": {"its Cl to an inhibitor's H": 2.54}, "height_of_its_Mo_above_the_undisturbed_layer's_highest_heavy_atom_Å": 2.6, "bader_charge_of_the_bound_molecule_e": -0.9, "binding_energy_eV": {"r²SCAN+rVV10": -2.51, "rev-vdW-DF2": -2.02, "optB88-vdW": -2.28, "spread": "0.49 eV (20%)"}, "vibrations": "estimated", "desorption": {"log10_prefactor_per_second_at_400_C": 16.8, "log10_rate_constant_per_second": {"r²SCAN+rVV10": [-6.0, -0.9, 2.3], "rev-vdW-DF2": [-1.2, 2.8, 5.4], "optB88-vdW": [-3.7, 0.9, 3.8], "spread": [4.8, 3.7, 3.1]}}}, "fastest_reaction_by_r²SCAN+rVV10_at_400_C": {"equation": "MoCl₅ → MoCl₄* + Cl*, where the product has changes beyond this equation (1 more Cl parted from the Mo)", "doubts": ["Some of these results are doubtful; see the notes after them."], "sort": "scission of its Mo–Cl bond", "reaction_energy_eV": {"r²SCAN+rVV10": -2.32, "rev-vdW-DF2": -1.68, "optB88-vdW": -1.66, "spread": "0.66 eV (28%)"}, "vibrations": "from the clean face and estimated", "notes_on_the_results": {"doubts": ["No barrier was found on the path to its product. By r²SCAN+rVV10 at 400 °C its product mostly falls back, so its rate rests on the assumed further step, and would be higher if that is quicker.", "That nothing hinders its way from the gas is the learned potential's finding alone.", "Other bonds changed too, or an inhibitor was pushed up, and the energies include that."]}}, "note_on_the_rates": "They take the molecule to wait as the bound ion, whose coverage isn't known. An empty site's rate, which is an upper limit, has a log10 of 2.3 at 400 °C in r²SCAN+rVV10.", "log10_rate_of_the_fastest_reaction_per_site_per_second": {"r²SCAN+rVV10": [-3.0, -2.6, -2.4], "rev-vdW-DF2": [-4.4, -3.7, -4.6], "optB88-vdW": [-7.1, -5.8, -5.2], "spread": [4.1, 3.2, 2.8]}, "notes_on_the_results": {"doubts": ["The bound precursor is partly or wholly an ion, with no bond to the face or the layer. Such ions repel, so this binding holds only for about one to a cell, and doesn't show that they would fill the sites. No hybrid checked that transfer of charge, which semilocal functionals tend to overstate."]}}, "ZrO₂": "It wasn't calculated, since this layer isn't shown to stay at any of these temperatures, by any of the methods."}, "precursor_on_a_layer_with_one_molecule_missing": {"Mo(110)": {"cell": "1.54 nm², with 148 atoms in the slab and its layer, 2×2 k-points and a cutoff of 510 eV", "doubts": ["Some of these results are doubtful; see the notes after them."], "not_searched": ["No further reaction was searched, since in the learned potential the precursor reacts freely with the face itself."], "whole_molecule": {"held_by": "the charge that it has traded with the surface, with no bond or hydrogen bond, going by distances", "shortest_distances_Å": {"its Cl to the face's Mo": 3.49}, "height_of_its_Mo_above_the_undisturbed_layer's_highest_heavy_atom_Å": 1.6, "bader_charge_of_the_bound_molecule_e": -0.99, "binding_energy_eV": {"r²SCAN+rVV10": -2.58, "rev-vdW-DF2": -1.99, "optB88-vdW": -2.3, "spread": "0.59 eV (23%)"}, "vibrations": "estimated", "desorption": {"log10_prefactor_per_second_at_400_C": 16.8, "log10_rate_constant_per_second": {"r²SCAN+rVV10": [-6.6, -1.4, 1.9], "rev-vdW-DF2": [-1.0, 3.0, 5.5], "optB88-vdW": [-3.9, 0.7, 3.6], "spread": [5.6, 4.4, 3.6]}}}, "fastest_reaction_by_r²SCAN+rVV10_at_400_C": {"equation": "MoCl₅ → MoCl₄* + Cl*", "doubts": ["Some of these results are doubtful; see the notes after them."], "sort": "scission of its Mo–Cl bond", "reaction_energy_eV": {"r²SCAN+rVV10": -3.24, "rev-vdW-DF2": -2.6, "optB88-vdW": -2.65, "spread": "0.64 eV (20%)"}, "vibrations": "from the clean face and estimated", "notes_on_the_results": {"doubts": ["No barrier was found on the path to its product, so its rate is an upper limit.", "That nothing hinders its way from the gas is the learned potential's finding alone."]}}, "log10_rate_of_the_fastest_reaction_per_site_per_second": {"r²SCAN+rVV10": [4.1, 4.1, 4.0], "rev-vdW-DF2": [4.1, 3.9, 1.1], "optB88-vdW": [4.1, 4.0, 1.4], "spread": [0.0, 0.2, 2.9]}, "other_reactions": [{"equation": "MoCl₅ → its products* (Mo–Cl parted)", "doubts": ["Some of these results are doubtful; see the notes after them."], "r²SCAN+rVV10": {"reaction_energy_eV": -2.87}, "notes_on_the_results": {"doubts": ["No barrier was found.", "That nothing hinders its way from the gas is the learned potential's finding alone.", "Its product has a MoCl₄ with no bond to the face or the layer. Whether that would stay wasn't calculated."]}}], "notes_on_the_results": {"doubts": ["The bound precursor is partly or wholly an ion, with no bond to the face or the layer. Such ions repel, so this binding holds only for about one to a cell, and doesn't show that they would fill the sites. No hybrid checked that transfer of charge, which semilocal functionals tend to overstate."]}}, "ZrO₂": "It wasn't calculated, since this layer isn't shown to stay at any of these temperatures, by any of the methods."}, "comparison": {"about": "These are calculated steps on ideal slabs, and no forecast of whether or where a film grows, even where the methods agree. A rule that we built on such steps called 22 of 50 published cases of selective deposition rightly (44%), where always saying “no selectivity” gets 25. What follows comes from the same states as the rates above. The precursor's uptake is how often an empty site gains it for at least a second. Where the bound molecule stays that long, every collision is assumed to count, less any that a calculated saddle before that state turns back. Otherwise it's the collisions times the chance of its likeliest reaction that leaves its central atom there. It has a range where a product can fall back or carry that atom off, or where the whole molecule, if it ignored its neighbours, would fill most sites but leaves within a second, as the further step that uses that state up takes a second or no time. Where r²SCAN+rVV10 has a by-product leave within that second, its calculated exit is the further step, and gives no range. By our own criterion the inhibitor stays where a lone molecule takes the layer's form within 100 s at 100 Pa, and then can't return to the gas within a second. A form that loses an H to a metal, or an acidic one to a bare metallic nitride's N or a metal's adsorbed O (whose hop to the metal is assumed), stays instead unless it's over 0.2 eV uphill in free energy, with that H adsorbed or gone as H₂ at 0.1 Pa, and always where we lack the H's energy. The layer is then taken to be complete, unless heat removes one of its molecules, or takes one over the top of a scission on a metal (other than a β hydrogen's), within a second, which may only thin it, and the precursor then has no rate. Nor has it where a form that wouldn't last crosses such a top, or loses one of two fragments other than H, sooner than it returns to the gas. Otherwise, where no form stays the surface is taken to be clean, though a few molecules may still break there, and where only another form does, whose layer wasn't calculated, the precursor has no rate. A layer is full by our own cut-off on what a further molecule gains, and a missing molecule's site is as it was before the inhibitor came. Further bonds, cross-links and reactions of a molecule's leftover ligands are left out, and only a few sorts of loss were searched. A form that has given off a by-product is assumed not to return, though on a hydroxylated oxide it might, by taking a neighbouring OH's proton.", "the_inhibitor's_fate": {"Mo(110)": {"note": "These leave out its decomposition, which has no calculated rate.", "r²SCAN+rVV10": ["stays unless it decomposes", "stays unless it decomposes", "stays unless it decomposes"], "rev-vdW-DF2": ["stays unless it decomposes", "stays unless it decomposes", "stays unless it decomposes"], "optB88-vdW": ["stays unless it decomposes", "stays unless it decomposes", "stays unless it decomposes"]}, "ZrO₂": {"r²SCAN+rVV10": ["doesn't stay", "doesn't stay", "doesn't stay"], "rev-vdW-DF2": ["doesn't stay", "doesn't stay", "doesn't stay"], "optB88-vdW": ["doesn't stay", "doesn't stay", "doesn't stay"], "HSE06-D3(BJ)": ["doesn't stay", "doesn't stay", "doesn't stay"], "ωB97M-V": ["doesn't stay", "doesn't stay", "doesn't stay"]}}, "log10_of_the_precursor's_uptake_on_Mo(110)_over_that_on_ZrO₂": {"without the inhibitor": {"r²SCAN+rVV10": [0.0, 0.0, 0.0], "rev-vdW-DF2": [0.0, 0.0, 0.0], "optB88-vdW": [0.0, 0.0, 0.0], "spread": [0.0, 0.0, 0.0]}}, "at_400_C": {"the inhibitor": "By r²SCAN+rVV10, on Mo(110) the inhibitor stays unless it decomposes, and on ZrO₂ it doesn't stay. On Mo(110) H₂ removes a better-held molecule of the layer in very roughly 10^1 s (C₅H₄N* + H₂ → pyridine + H*, +1.0 eV), which may only thin it, as it's crowded. What that leaves can differ from the calculated gap. On Mo(110) no rate is given for the layer's loss by heat. The film's own surface is like Mo(110), so in this model further doses of the inhibitor would fare on the film as they do there.", "without the inhibitor": "By r²SCAN+rVV10, on Mo(110) the precursor binds by 6.8 eV and stays, and is assumed to be taken up at every collision, which is an upper limit, as any barrier on its way in is left out. On ZrO₂ the precursor binds by 3.3 eV and stays, and is assumed to be taken up at every collision, which is an upper limit, as any barrier on its way in is left out. On ZrO₂ the face has to rearrange to reach its bound state. Its calculated uptake is within tenfold on the two by all 3 methods. It's over 1 s⁻¹ on both by all 3 methods."}}}